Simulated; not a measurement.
{"formula": "Ca3MgZn3", "space_group": "P2_1/m", "property": "plasma frequency and Fermi velocity", "method": {"name": "r²SCAN", "program": "The DFT code and BoltzTraP2 26.3.1", "known_error": "In our tests on 28 metals, its plasma frequencies missed the measured ones by 13% in the median and were mostly too high, most of all in the magnets Fe and FeSn, at 1.7 and 2.6 times the measured."}, "notes": ["BoltzTraP2 interpolated the bands from 3072 irreducible k-points. The sums over the Fermi surface are at 300 K, without spin–orbit coupling. The plasma frequency is Drude's, unscreened. All electrons are taken to have one mean free path λ, which isn't calculated. Correlations that make electrons heavier are left out."], "structure": {"cell": {"a": 8.942, "b": 4.387, "c": 10.403, "beta": 110.92}, "sites": [["Ca", "2e", 0.0269, 0.25, 0.2614], ["Ca", "2e", 0.6715, 0.25, 0.4174], ["Ca", "2e", 0.6868, 0.25, 0.8636], ["Mg", "2e", 0.2796, 0.25, 0.8317], ["Zn", "2e", 0.0571, 0.25, 0.562], ["Zn", "2e", 0.059, 0.25, 0.9729], ["Zn", "2e", 0.5261, 0.25, 0.0808]], "relaxed_in": "r²SCAN", "starting_structure": "a calculated one from the Alexandria database"}, "values": {"plasma_frequency_eV": 3.48, "rms_fermi_velocity_1e5_m_per_s": 4.3, "resistivity_times_mean_free_path_1e-16_ohm_m2": 18.7, "lowest_plasma_frequency_eV": 2.87, "highest_plasma_frequency_eV": 4.29, "resistivity_times_mean_free_path_along_best_axis_1e-16_ohm_m2": 13.0, "resistivity_times_mean_free_path_along_worst_axis_1e-16_ohm_m2": 26.4}, "ground_state": {"method": "r²SCAN", "program": "dft", "energy_above_hull_meV_per_atom": 41, "magnetic_order": "none"}, "notes_on_the_results": {"notes": ["The plasma frequency is 4.29 eV along b, 3.13 normal to the ab plane and 2.87 along a, with a root mean square of 3.48. On their own k-mesh, these sums have 0.68 states per eV and atom at the Fermi level.", "The resistivity times λ is 13.0 × 10⁻¹⁶ Ω m² along b, 21.9 at 3° from c and 26.4 at 3° from the normal to the bc plane, with a harmonic mean of 18.7.", "The remaining notes are on the crystal's structure and ground state.", "Another structure of this formula, one from Alexandria in space group C2/m, lies 18 meV per atom below the crystal."]}, "run_times": {"this_property": ["r²SCAN single point with band energies, 10 runs (14 atoms, 120 k-points): from 13 s (bands at 64 k-points) to 76 s (bands at 1,536 k-points) on 16 vCPUs (AMD EPYC), summing to 6.0 min.", "BoltzTraP2, band interpolation and Boltzmann transport, 5 runs (14 atoms, 9 bands): from 3 s (64 irreducible k-points) to 53 s (3,072 irreducible k-points) on 4 vCPUs (AMD EPYC), summing to 71 s.", "Together these used 1.7 vCPU-hours."]}}